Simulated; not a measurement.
{"formula": "CaPt2AuO6", "space_group": "Cmmm", "property": "Mössbauer parameters", "of": {"nucleus": "197Au"}, "method": {"name": "r²SCAN", "program": "dft", "known_error": "Those of linear gold(I) were 11 to 38% too small, and those of square-planar gold(III) up to 1.9 mm/s off, most of all where the measured one is near zero."}, "notes": ["Spin–orbit coupling is left out, which can move the gradients at and beside Pt and Au. In our tests it moved some heavy elements' by next to nothing, and Bi's in Bi₂Se₃ by over half."], "values": {"sites": {"Au": {"isomer_shift_mm_per_s": null, "quadrupole_splitting_mm_per_s": 3.3, "Vzz_1e21_V_per_m2": 31.1, "asymmetry": 0.1, "Vzz_axis": "along c"}}}, "structure": {"cell": {"a": 7.213, "b": 10.245, "c": 3.334}, "sites": [["Ca", "2a", 0, 0, 0], ["Pt", "4f", 0.25, 0.25, 0.5], ["Au", "2b", 0.5, 0, 0], ["O", "4j", 0, 0.1605, 0.5], ["O", "8p", 0.2056, 0.3661, 0]], "relaxed_in": "r²SCAN", "starting_structure": "a calculated one, made by putting other elements into a structure from the Materials Project or the Crystallography Open Database and relaxing it with the learned potential PET-OMat"}, "ground_state": {"method": "r²SCAN", "program": "dft", "energy_above_hull_meV_per_atom": 58, "magnetic_order": "none"}, "notes_on_the_results": {"notes": ["The parameters are for atoms at rest. Velocities are for the γ ray of 77.3 keV. The splitting has the sign of eQVzz, for the ground level's tabulated quadrupole moment Q of +547 mb (Stone, IAEA, INDC(NDS)-0833, 2021).", "At Au the isomer shift comes out as +0.94 mm/s.", "By Löwdin's projections in the DFT code, Au's d orbitals hold 9.09 electrons, and dxy + dx²−y² − (dxz + dyz)/2 − dz² is −0.54, with z along the axis of Vzz. These counts move charge from anions to cations, so they compare only between sites with like neighbours, and to about 0.03 electron. A positive imbalance makes Vzz more positive, but uneven p orbitals, which aren't counted, often outweigh it.", "The isomer shift is against a source in Pt, from the density at the nucleus by a straight line that is fitted to the measured shifts of 12 sites. It misses those by nearly a fifth of their range, so the shift isn't given as a value."]}, "run_times": {"this_property": ["r²SCAN single point with electric field gradients (10 atoms, 3,072 k-points): 1.9 min on 4 vCPUs (Intel Xeon).", "r²SCAN single point with electric field gradients on a coarser k-mesh as a check (10 atoms, 1,600 k-points): 43 s on 4 vCPUs (Intel Xeon).", "r²SCAN single point (10 atoms, 768 k-points): 29 s on 4 vCPUs (AMD EPYC).", "Together these used 13 vCPU-minutes."]}}